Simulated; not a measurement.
{"formula": "GaCrSbO6", "space_group": "P4_2nm", "property": "lattice thermal conductivity", "of": {"temperature_K": 300}, "method": {"name": "the phonons' Boltzmann equation with three-phonon, four-phonon and isotope scattering but none by spins, and wave-like tunnelling between branches, on forces from r²SCAN+U", "program": "The DFT code, phono3py 4.13 and FourPhonon 1.3, with our own scripts for the force constants", "known_error": "In our test of r²SCAN near 300 K on 44 crystals that are bonded in three dimensions, it lay typically 13% above single crystals' measured values and 50% above polycrystals', and one in ten was off by a factor of 2. None of those was a metal or a magnet, or held hydrogen."}, "notes": ["The conductivity is a mean over directions, for the perfect lattice as it is at 0 K, whether or not that survives to this temperature.", "The force constants were fitted to the forces in 40 randomly displaced supercells, with Born charges found by perturbation theory with PBEsol+U, on the crystal as relaxed in that, with a U of 2.8 eV on Cr.", "The forces are those of the antiferromagnetic state that was calculated, at 0 K. Heat that the spins carry is left out, and so is their scattering of phonons. That scattering would lower the lattice's part, above all where the spins are disordered. In our test at 300 K, MnF₂, MnO and MnTe, and NiO and Fe₂O₃ with a U, came out at 0.7 to 1.4 times their measured conductivities, but Cr₂O₃ at 3.4 times.", "The strongest bonds set the cubic forces' share, which says little of a loosely held atom.", "The carriers' medians are weighted by the heat that each mode carries, and that of the free path needn't be the product of the other two. These medians follow whichever modes still carry the heat, so more scattering can raise them.", "Branches are counted from the lowest at each wavevector.", "The phonons' mesh has 405 wavevectors, and a listed mode's share of the heat is that of all its equivalent wavevectors together. The modes nearest Γ also stand for the longer waves that the mesh misses, so their shares, and those of the lowest frequencies, depend on the mesh.", "Tunnelling between branches is in the conductivity, and is left out of the shares of the heat and of the medians.", "The crystal is taken as perfectly ordered, and any mixing of its elements on one kind of site, as in a solid solution, would usually lower the conductivity, and greatly if their masses differ widely.", "The heat capacity and the diffusivity too are the vibrations' alone.", "Wavevectors q are in the reciprocal axes of the conventional cell.", "The values leave out spin–orbit coupling.", "The remaining notes are on the crystal's structure and ground state.", "r²SCAN+U can choose the wrong magnetic order, or give one to a crystal that really has none."], "caution": "The crystal's structure or ground state is in some doubt; see the notes after the results.", "values": {"conductivity_W_per_m_K": 16, "conductivity_by_axis_W_per_m_K": {"a": 16, "b": 16, "c": 16}, "isotopically_pure_conductivity_W_per_m_K": 16, "conductivity_in_100_nm_grains_W_per_m_K": 9.6, "conductivity_by_axis_within_one_100_nm_grain_W_per_m_K": {"a": 9.9, "b": 9.9, "c": 9.0}, "frequency_below_which_heat_is_carried_in_100_nm_grains_cm-1": {"50%": 119, "90%": 259}, "percent_of_heat_by_the_lowest_three_branches_in_100_nm_grains": 60, "lattice_thermal_diffusivity_mm2_per_s": 5.4, "isochoric_heat_capacity_MJ_per_m3_K": 2.9, "heat_carriers": {"median_free_path_nm": 46, "median_speed_km_per_s": 3.9, "median_lifetime_ps": 9.9, "percent_of_heat_capacity_that_carries_half_the_heat": 1.1}, "frequency_below_which_heat_is_carried_cm-1": {"50%": 92, "90%": 211}, "percent_of_heat_by_frequency_cm-1": {"0 to 50": 16, "50 to 100": 39, "100 to 150": 26, "150 to 200": 8, "200 to 250": 4, "250 to 300": 3, "over 300": 4}, "percent_of_heat_by_branch": {"1": 30, "2": 19, "3": 24, "4": 4, "5": 7, "6": 1, "7 to 54": 16}, "modes_that_carry_the_most_heat": [{"branch": 3, "at": "q = (1/9, 0, 0)", "equivalent_wavevectors": 4, "frequency_cm-1": 58, "speed_km_per_s": 7.0, "lifetime_ps": 44, "percent_of_heat": 6.0}, {"branch": 3, "at": "q = (0, 0, 1/5)", "equivalent_wavevectors": 2, "frequency_cm-1": 64, "speed_km_per_s": 8.6, "lifetime_ps": 63, "percent_of_heat": 5.5}, {"branch": 1, "at": "q = (1/9, 0, 1/5)", "equivalent_wavevectors": 8, "frequency_cm-1": 45, "speed_km_per_s": 4.0, "lifetime_ps": 56, "percent_of_heat": 4.1}, {"branch": 3, "at": "q = (1/9, 0, 1/5)", "equivalent_wavevectors": 8, "frequency_cm-1": 83, "speed_km_per_s": 7.2, "lifetime_ps": 16, "percent_of_heat": 3.8}, {"branch": 1, "at": "q = (2/9, 1/9, 1/5)", "equivalent_wavevectors": 16, "frequency_cm-1": 70, "speed_km_per_s": 4.4, "lifetime_ps": 18, "percent_of_heat": 2.3}, {"branch": 1, "at": "q = (1/9, 0, 0)", "equivalent_wavevectors": 4, "frequency_cm-1": 32, "speed_km_per_s": 3.8, "lifetime_ps": 55, "percent_of_heat": 2.3}, {"branch": 2, "at": "q = (1/9, 0, 1/5)", "equivalent_wavevectors": 8, "frequency_cm-1": 55, "speed_km_per_s": 5.1, "lifetime_ps": 19, "percent_of_heat": 2.3}, {"branch": 1, "at": "q = (1/9, 1/9, 0)", "equivalent_wavevectors": 4, "frequency_cm-1": 34, "speed_km_per_s": 2.8, "lifetime_ps": 120, "percent_of_heat": 2.2}], "heat_capacity_weighted_anharmonic_linewidth_percent_of_frequency": 1.3, "cubic_forces_at_classical_thermal_displacements_percent_of_harmonic": 13, "four_phonon_percent_of_heat_carrying_phonons_scattering": 3, "tunnelling_percent_of_conductivity": 3}, "structure": {"cell": {"a": 4.528, "c": 9.055}, "sites": [["Ga", "2a", 0, 0, 0], ["Cr", "2a", 0, 0, 0.3319], ["Sb", "2a", 0, 0, 0.6651], ["O", "4c", 0.1921, 0.1921, 0.1686], ["O", "4c", 0.1942, 0.1942, 0.4945], ["O", "4c", 0.2029, 0.2029, 0.8325]], "relaxed_in": "r²SCAN+U (U = 1 eV on Cr)", "starting_structure": "a calculated one from the Alexandria database"}, "ground_state": {"method": "r²SCAN+U", "program": "dft", "energy_above_hull_meV_per_atom": 27, "magnetic_order": "antiferromagnetic", "kind_of_order_is_decided_in_this_method": false}, "notes_on_the_results": {"notes": ["The conductivity would be 3% higher without four-phonon scattering, and 1% higher in the relaxation-time approximation.", "Our own correction for the longest sound waves, which phono3py's mesh samples poorly, gives 14% of the conductivity.", "The grains' walls are taken to scatter every phonon. The conductivity in grains includes 0.50 W/(m K) of tunnelling, which was calculated again with the walls' scattering added to the modes' widths. The values by axis within one grain include tunnelling.", "Tunnelling isn't calculated again for the mean values without four-phonon scattering and with one isotope of each element, but is held at 0.50 W/(m K).", "By the fitted force constants, the lowest optical mode at Γ is 118 cm⁻¹, moving the atoms mostly perpendicular to c, with 60% of its kinetic energy on Sb and 29% on Ga; and the lowest mode of the waves that double the cell, at Z, is 62 cm⁻¹, moving the atoms mostly perpendicular to c, with 41% of its kinetic energy on Sb, 23% on Ga, 22% on O and 14% on Cr. A mode can be low because its atoms are heavy, so these shares needn't show which atom is held most loosely.", "A separate calculation of its harmonic spectrum, by frozen waves, found no imaginary mode at its own wavevectors.", "The remaining notes are on the crystal's structure and ground state.", "The magnetic order is undecided, since the lowest states are too close to rank with confidence.", "The gap depends on the order: in r²SCAN+U and on the same k-points, another state, with a net moment of 2.0 μB per formula unit, has a gap that is 0.29 eV narrower.", "In our tests on oxides of tetravalent or pentavalent Cr, so narrow a gap in r²SCAN with a U was typically a quarter of HSE06's. So it may be several times too narrow, though the only one that we could set against measurement was too wide."]}, "run_times": {"this_property": ["Drawing of randomly displaced supercells: 3 s on 4 vCPUs (AMD EPYC).", "r²SCAN+U single point, 44 runs (spin-polarised): from 54 s (108 atoms, 6 k-points) to 8.2 min (180 atoms, 2×2×2 k-mesh) on 16 vCPUs, summing to 1.8 h.", "PBEsol+U single point, 2 runs (36 atoms, 32 k-points, spin-polarised): 21 to 26 s each on 4 vCPUs (AMD EPYC).", "PBEsol+U single point, 2 runs (36 atoms, spin-polarised): 19 s (100 k-points) and 20 s (128 k-points) on 16 vCPUs (AMD EPYC).", "PBEsol+U search for the lowest filling of the orbitals (36 atoms, 9 k-points, spin-polarised, light settings): 1.7 min on 4 vCPUs (AMD EPYC).", "PBEsol+U relaxation (36 atoms, 75 k-points, spin-polarised, 6 steps): 25 s on 16 vCPUs (AMD EPYC).", "PBEsol+U single point with band energies, 2 runs (36 atoms, 100 k-points, spin-polarised): 30 s (bands at 18 k-points) and 38 s (bands at 38 k-points) on 16 vCPUs (AMD EPYC).", "PBEsol+U DFPT permittivity and Born charges with their ground state (36 atoms, 75 k-points, further k-points of its own for the field's response, spin-polarised): 93 s on 16 vCPUs (AMD EPYC).", "phono3py and FourPhonon, phonon Boltzmann transport with three-phonon scattering and randomly sampled four-phonon processes, after a fit of force constants to given forces (18 atoms, 405 three-phonon q-points): 6.8 min on 16 vCPUs (AMD EPYC).", "Together these used 32 vCPU-hours."]}}